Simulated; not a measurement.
{"formula": "Ag2CdSiTe3Se", "space_group": "Cm", "property": "Raman spectrum", "method": {"name": "harmonic modes at Γ, from force constants by displacements in r²SCAN+rVV10, and Born charges and Raman tensors by perturbation theory in r²SCAN, with Placzek's formula for a powder's areas at 532 nm and 300 K, off resonance", "program": "The DFT code, with our own scripts for the modes, their symmetries and their areas", "known_error": "In our tests on 40 insulators, half of 110 measured Raman lines were met within 1.4%, and nine in ten within 7%."}, "notes": ["Strongest means of largest area. Widths aren't calculated, and a narrow line may stand taller.", "Only a few kinds of bond are examined in naming a mode's motion, so it may also stretch others.", "Stability away from Γ wasn't calculated.", "The values leave out spin–orbit coupling.", "The remaining notes are on the crystal's structure and ground state.", "r²SCAN+rVV10 puts Cu's and Ag's filled d levels too high, so such a compound's gap is typically 0.6 to 1.1 eV too narrow, and can close.", "With spin–orbit coupling a gap in r²SCAN+rVV10 is usually too narrow, so it needn't be nearer the real one than the gap without."], "caution": "Some of these results are doubtful; see the notes after them.", "values": {"lines_allowed_by_symmetry": 21, "strongest_line_cm-1": null, "strongest_line_percent_of_area": null, "strongest_line_efficiency_1e-9_per_cm_per_sr": null, "total_efficiency_1e-9_per_cm_per_sr": null, "lines": [{"frequency_cm-1": 25, "symmetry": "A″", "area_percent_of_strongest": null, "kinetic_energy_and_motion": "Te 37%, Ag 36%, Cd 24%"}, {"frequency_cm-1": 26, "symmetry": "A′", "area_percent_of_strongest": null, "kinetic_energy_and_motion": "Cd 33%, Te 29%, Ag 28%"}, {"frequency_cm-1": 36, "symmetry": "A″", "area_percent_of_strongest": null, "kinetic_energy_and_motion": "Ag 68%, Te 23%"}, {"frequency_cm-1": 59, "symmetry": "A″", "area_percent_of_strongest": null, "kinetic_energy_and_motion": "Ag 63%, Te 33%"}, {"frequency_cm-1": 59, "symmetry": "A′", "area_percent_of_strongest": null, "kinetic_energy_and_motion": "Ag 60%, Te 22%"}, {"frequency_cm-1": 61, "symmetry": "A′", "area_percent_of_strongest": null, "kinetic_energy_and_motion": "Cd 50%, Te 24%"}, {"frequency_cm-1": 111, "symmetry": "A′", "area_percent_of_strongest": null, "kinetic_energy_and_motion": "Ag 60%, Te 33%"}, {"frequency_cm-1": 116, "symmetry": "A′", "area_percent_of_strongest": null, "kinetic_energy_and_motion": "Ag 32%, Cd 31%, Te 29%"}, {"frequency_cm-1": 116, "symmetry": "A″", "area_percent_of_strongest": null, "kinetic_energy_and_motion": "Ag 37%, Te 35%, Cd 25%"}, {"frequency_cm-1": 128, "symmetry": "A″", "area_percent_of_strongest": null, "kinetic_energy_and_motion": "Te 80%, Se 15%"}, {"frequency_cm-1": 130, "symmetry": "A′", "area_percent_of_strongest": null, "kinetic_energy_and_motion": "Te 81%"}, {"frequency_cm-1": 140, "symmetry": "A′", "area_percent_of_strongest": null, "kinetic_energy_and_motion": "Te 56%, Ag 27%"}, {"frequency_cm-1": 143, "symmetry": "A″", "area_percent_of_strongest": null, "kinetic_energy_and_motion": "Te 58%, Cd 33%"}, {"frequency_cm-1": 147, "symmetry": "A″", "area_percent_of_strongest": null, "kinetic_energy_and_motion": "Te 58%, Ag 30%"}, {"frequency_cm-1": 148, "symmetry": "A′", "area_percent_of_strongest": null, "kinetic_energy_and_motion": "Te 64%, Cd 24%"}, {"frequency_cm-1": 163, "symmetry": "A′", "area_percent_of_strongest": null, "kinetic_energy_and_motion": "Se 69%"}, {"frequency_cm-1": 169, "symmetry": "A′", "area_percent_of_strongest": null, "kinetic_energy_and_motion": "Se 49%, Te 45%"}, {"frequency_cm-1": 172, "symmetry": "A″", "area_percent_of_strongest": null, "kinetic_energy_and_motion": "Se 53%, Ag 27%, Te 19%"}, {"frequency_cm-1": 332, "symmetry": "A″", "area_percent_of_strongest": null, "kinetic_energy_and_motion": "Si 89%"}, {"frequency_cm-1": 334, "symmetry": "A′", "area_percent_of_strongest": null, "kinetic_energy_and_motion": "Si 88%"}, {"frequency_cm-1": 380, "symmetry": "A′", "area_percent_of_strongest": null, "kinetic_energy_and_motion": "Si 85%; stretches Si–Se"}], "optical_modes_by_where_symmetry_allows_them": {"Raman and infrared": "12A′ + 9A″"}, "mean_electronic_permittivity": 8.81}, "structure": {"cell": {"a": 8.649, "b": 8.768, "c": 7.509, "beta": 124.24}, "sites": [["Ag", "4b", 0, 0.2339, 0], ["Cd", "2a", 0.508, 0, 0.4807], ["Si", "2a", 0.0165, 0, 0.4788], ["Te", "2a", 0.6615, 0, 0.2288], ["Te", "4b", 0.1205, 0.2275, 0.7269], ["Se", "2a", 0.1258, 0, 0.262]], "relaxed_in": "r²SCAN+rVV10", "starting_structure": "a calculated one from the Open Quantum Materials Database"}, "ground_state": {"method": "r²SCAN+rVV10", "program": "dft", "energy_above_hull_meV_per_atom": 41, "magnetic_order": "none"}, "notes_on_the_results": {"notes": ["In r²SCAN+rVV10 the least direct gap is only 0.69 eV, under our limit of 0.7 eV, below which a response of third order depends strongly on the gap, and may not be converged. So the lines' areas are unsettled, and nothing that rests on them counts as a value.", "Its lines under 50 cm⁻¹ aren't counted among the strongest, in the shares or in the efficiencies. They lie close to the laser's own line, and their areas go nearly as the inverse square of an unsure frequency. As calculated, and in percent of the strongest line above 50 cm⁻¹, those areas are 3 at 25, 10 at 26 and 10 at 36 cm⁻¹.", "By the unsettled areas, the line of largest area above 50 cm⁻¹, at 169 cm⁻¹ and of symmetry A′, has an efficiency of 9912 × 10⁻⁹ per cm and steradian, and 52% of the area of all the transverse lines above 50 cm⁻¹. Together, they have 19095 × 10⁻⁹ per cm and steradian.", "In the vibration at 169 cm⁻¹, with the largest move of an atom taken as 0.1 Å, the first-order changes of length include +0.05 Å for Si–Se (2.30 Å long), +0.06 Å for Si–Te (2.52 to 2.54 Å long), −0.06 Å for Ag–Se (2.62 Å long), −0.03 to −0.01 Å for Ag–Te (2.74 to 2.78 Å long, and changing most at 2.78) and −0.02 to 0.00 Å for Cd–Te (2.84 to 2.86 Å long, and changing most at 2.86).", "For the three strongest lines above 50 cm⁻¹ by the unsettled areas, the sites with at least 15% of the kinetic energy are: Se (49%) and Te2 (31%) in the A′ line at 169 cm⁻¹; Te2 (48%) and Ag (27%) in the A′ line at 140 cm⁻¹; Te1 (35%), Ag (30%) and Te2 (23%) in the A″ line at 147 cm⁻¹. An element's sites are numbered in the structure's order.", "With a least direct gap of only 0.69 eV in r²SCAN+rVV10, the Raman strengths are rough, and in our test a gap of 1.2 eV gave ZnO the wrong strongest line. They grow fast as a gap narrows, so any error in the gap shows in them, and a laser of 2.33 eV that is near the real gap, or above it, gives other strengths, by resonance.", "Polar modes are given at their transverse frequencies, with only the Raman area that is scattered within about 15 cm⁻¹ of those. Their longitudinal and oblique waves scatter at other frequencies, up to 390 cm⁻¹, and are left out of the lines, the total and the shares."]}, "run_times": {"this_property": ["r²SCAN+rVV10 finite-difference Γ-point phonons with their ground state (8 atoms, 180 k-points): 3.7 min on 16 vCPUs (AMD EPYC).", "r²SCAN DFPT permittivity and Born charges with their ground state (8 atoms, 180 k-points, further k-points of its own for the field's response): 2.1 min on 16 vCPUs (AMD EPYC).", "r²SCAN DFPT Raman tensors and χ⁽²⁾ with their ground state (8 atoms, 48 k-points, 294-point k-mesh for the density and further k-points of its own for the field's response): 25 min on 16 vCPUs (AMD EPYC).", "Together these used 8.3 vCPU-hours."]}}